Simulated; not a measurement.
{"material": "amorphous SiO₂/largely crystalline HfO₂ with an oxide layer of 50% Pa and 50% Ta, at 3.6×10¹⁴ cations/cm²", "family": "thinner and thicker dipole layers between amorphous silica and largely crystalline hafnia", "design": {"dopant": "Ta", "codopant": "Pa", "share": 50, "cations": 4}, "added_cations_1e14_per_cm2": {"Pa": 1.81, "Ta": 1.81}, "method": "Learned potentials made this structure. NEP89 quenched the two films, and PET-MAD relaxed them, and then, with every mass set to 25 u, melted the middle of the stack at 5000 K, held it at 3200 K for 4.5 ps, cooled it to 1400 K in 9 ps and then to 100 K, and relaxed it. r²SCAN at 500 eV (PAW, Γ point, dipole correction) then relaxed it for up to 12 steps, towards 0.12 eV/Å. Atoms tagged 0 stayed where the potentials put them, and those tagged 2 moved as one body. The undoped stacks' and crystalline oxides' values were calculated beforehand in the DFT code, with the same PAW files. A threshold shift is the vacuum step of a blank, which is the same stack with a layer of HfO₂, less this stack's. The blank's layer has as many cations as this one. What HSE06 adds to the blank is taken from a blank with eight. No cell was tested for whether bonds still join the silica to the hafnia.", "check_against_measurements": "At this dose the method failed its check. With La, Al and Y, mean shifts from the blank were 0.165 V off, where predicting no shift gives 0.166, though the three came out in the measured order. From the stack with no layer, which wasn't the check's zero, they were 0.05 V off. The measured values were interpolated or scaled from other doses, and the other elements and quantities are unchecked at this one. No measured shift was compared for Pa. Measured with Ta alone, in other stacks: about +0.1 V from a cap of unknown dose (Sato et al., VLSI Symposium 2008).", "limits": "There is no silicon channel, gate metal or fixed charge, and the layer was put at the interface by hand. The potentials have no explicit long-range electrostatics. PET-MAD's energies favour large dipoles more than r²SCAN's do, so it probably exaggerates differences between layers. The slab's free faces can set its gap. The melt's height is fixed by an assumed volume for each oxide, which the added thickness mostly repeats.", "note": "This is one small glass. Its step scatters from glass to glass by 0.6 to 1.2 V, depending on the layer, so only the mean of many is a prediction. A state's shares are as the DFT code divides it among the atoms, and another division would give other shares.", "zero_of_the_shifts": "The blank only adds HfO₂ to HfO₂, which should shift nothing, yet its vacuum step lies 0.21 ± 0.05 V from that of the stack with no layer, for an unknown cause. So the zero of these shifts is unsure by about that much, and those from the blank were mostly more negative than the measured ones.", "threshold_shift_of_all_cells_V": {"mean": -0.216, "standard_error": 0.064, "cells": 125, "mean_from_the_stack_with_no_layer": -0.003}, "r2SCAN": {"vacuum_step_hafnia_less_silica_eV": -1.2, "slab_gap_eV": 2.584, "highest_filled_state_shares": {"Si": 0.0, "O": 0.96, "Hf": 0.04, "Ta": 0.0, "Pa": 0.0}, "lowest_empty_state_shares": {"Si": 0.0, "O": 0.1, "Hf": 0.01, "Ta": 0.0, "Pa": 0.9}, "threshold_shift_V": 0.133, "largest_force_left_eV_per_angstrom": 0.033, "dopants": {"Pa": {"effective_coordination_number": 5.44, "oxygen_bond_angstrom": 2.166, "share_of_its_oxygens_on_Si": 0.33, "share_of_its_oxygens_on_Hf": 0.58}, "Ta": {"effective_coordination_number": 5.17, "oxygen_bond_angstrom": 1.945, "share_of_its_oxygens_on_Si": 0.2, "share_of_its_oxygens_on_Hf": 0.6}}, "Si_O_Si_bridges": 43, "oxygens_on_one_Si": 10, "O_O_bonds": 0}, "structure_from_the_learned_potentials": {"cell_angstrom": [10.5, 10.5, 28.0], "elements": "Si Si Si O O Si O Si O O O O O Si O Si O Si O O O Si O O Si O O O O O Si Si Si O Si Si O Si O O O O Si O Si O O O O O Si Si O O O Si Si O O O Si O O Si O O O O O O O O Hf O O O Hf O O O O O O O O O O O Hf Hf O O O O Hf O Hf Hf Hf Hf Hf O O O O Hf O Hf O Hf Hf O O O O Hf O O Hf O Hf Hf Hf O O Hf Hf O Hf Hf O O O O Hf O O O O O O O O O O O O Ta Pa O O Pa O O Ta O O O", "tags": "10000010011110101010001000001111110011000001101000111111111011110110100012221221221222211111122111212121121212221121112221122111221221211122122111111111111111", "positions_angstrom": [[3.703, 6.418, 11.922], [4.351, 6.326, 8.72], [2.448, 8.462, 7.871], [2.838, 4.144, 6.031], [7.627, 9.33, 5.173], [5.653, 1.527, 7.621], [5.084, 0.841, 8.935], [7.677, 0.293, 5.868], [6.146, 0.677, 6.301], [8.774, 9.679, 13.69], [6.227, 10.187, 12.871], [3.932, 6.404, 10.306], [3.033, 7.779, 12.51], [7.079, 5.138, 5.974], [7.47, 10.007, 10.543], [1.261, 4.443, 6.281], [1.51, 3.856, 10.269], [0.442, 7.311, 6.222], [4.903, 9.398, 10.6], [1.574, 8.473, 6.488], [0.241, 3.421, 5.48], [9.214, 2.897, 5.796], [8.57, 5.786, 12.271], [8.537, 1.519, 5.137], [8.112, 7.9, 5.804], [5.745, 7.101, 8.562], [7.882, 7.853, 7.424], [10.353, 6.924, 7.673], [9.408, 4.264, 9.948], [10.454, 1.188, 13.816], [0.095, 7.596, 9.153], [9.055, 10.126, 10.269], [6.302, 9.364, 11.455], [0.437, 6.242, 9.98], [7.291, 6.694, 8.414], [4.309, 4.074, 6.71], [9.138, 3.29, 15.062], [7.224, 9.952, 14.136], [3.362, 9.729, 8.219], [4.557, 2.524, 7.022], [8.149, 4.062, 5.412], [8.451, 0.153, 7.286], [8.473, 1.536, 8.154], [9.522, 8.705, 9.626], [4.03, 10.333, 9.571], [7.405, 5.312, 7.565], [1.466, 8.438, 9.143], [3.285, 7.091, 7.786], [7.002, 2.208, 8.224], [9.685, 7.836, 5.369], [2.498, 9.052, 13.429], [8.293, 5.164, 10.758], [8.047, 6.472, 9.798], [2.926, 4.968, 12.198], [6.894, 4.338, 10.911], [10.158, 10.271, 13.109], [3.139, 1.177, 11.857], [9.215, 1.031, 9.479], [0.879, 9.235, 13.328], [4.376, 4.826, 8.144], [1.72, 3.879, 11.862], [5.086, 6.06, 12.732], [2.126, 2.37, 12.3], [0.415, 4.684, 9.423], [0.984, 4.418, 7.901], [2.813, 0.502, 10.41], [3.147, 10.467, 12.944], [9.368, 2.627, 7.394], [1.391, 3.831, 14.974], [7.318, 6.586, 5.239], [1.026, 5.926, 5.643], [5.529, 4.662, 5.784], [2.302, 9.021, 19.18], [3.85, 6.294, 21.04], [6.337, 1.048, 22.799], [3.85, 9.794, 21.042], [3.305, 3.544, 15.718], [6.38, 6.295, 20.843], [1.133, 6.29, 20.864], [5.022, 4.621, 19.009], [6.336, 4.546, 22.797], [3.538, 1.041, 22.86], [5.581, 1.013, 19.093], [8.777, 8.042, 22.863], [1.092, 4.541, 22.82], [6.337, 8.051, 22.793], [9.107, 2.788, 21.048], [7.207, 0.778, 15.104], [5.893, 9.633, 18.484], [4.42, 6.333, 18.026], [10.228, 4.535, 19.286], [1.46, 9.634, 17.313], [4.565, 1.899, 11.61], [6.379, 9.802, 20.839], [2.389, 6.292, 22.443], [3.759, 5.299, 16.485], [1.391, 7.79, 16.12], [7.031, 6.61, 13.374], [10.224, 1.039, 21.343], [9.828, 9.875, 17.801], [7.63, 9.793, 22.427], [3.028, 0.247, 18.797], [1.134, 9.793, 20.862], [5.97, 7.275, 17.284], [2.174, 1.494, 15.508], [2.389, 2.79, 22.443], [8.505, 6.373, 17.918], [10.222, 4.539, 21.345], [4.473, 8.254, 19.209], [7.63, 6.292, 22.43], [2.389, 9.792, 22.444], [9.106, 9.79, 21.046], [0.116, 8.25, 19.157], [10.096, 0.862, 19.21], [6.382, 2.791, 20.84], [9.656, 2.735, 18.653], [9.899, 8.326, 16.442], [4.337, 3.211, 14.115], [7.63, 2.789, 22.429], [3.537, 8.042, 22.859], [4.968, 4.544, 21.324], [5.817, 2.866, 18.29], [10.318, 6.303, 18.445], [1.134, 2.786, 20.861], [3.852, 2.793, 21.044], [7.821, 7.6, 16.53], [3.24, 0.421, 16.864], [2.494, 7.338, 17.886], [4.967, 8.046, 21.321], [4.97, 1.044, 21.323], [4.957, 9.998, 16.831], [1.093, 8.043, 22.82], [8.776, 4.539, 22.861], [6.986, 2.304, 13.057], [10.223, 8.042, 21.345], [8.418, 6.406, 14.959], [2.788, 8.863, 15.032], [1.054, 6.833, 14.334], [1.094, 1.043, 22.82], [8.78, 1.038, 22.862], [6.165, 3.169, 16.29], [9.107, 6.291, 21.051], [3.536, 4.543, 22.858], [6.751, 4.578, 14.038], [7.802, 2.828, 18.233], [7.817, 9.348, 17.823], [6.872, 8.453, 14.765], [0.355, 2.08, 15.473], [5.467, 3.655, 12.386], [3.942, 2.324, 17.218], [9.992, 10.422, 11.532], [10.286, 5.286, 14.408], [0.54, 5.942, 16.66], [9.821, 0.779, 16.439], [7.291, 2.748, 14.854], [0.416, 2.954, 17.191], [6.744, 7.891, 11.904], [0.375, 4.374, 12.584]]}, "structure_after_r2SCAN": {"cell_angstrom": [10.5, 10.5, 28.0], "elements": "Si Si Si O O Si O Si O O O O O Si O Si O Si O O O Si O O Si O O O O O Si Si Si O Si Si O Si O O O O Si O Si O O O O O Si Si O O O Si Si O O O Si O O Si O O O O O O O O Hf O O O Hf O O O O O O O O O O O Hf Hf O O O O Hf O Hf Hf Hf Hf Hf O O O O Hf O Hf O Hf Hf O O O O Hf O O Hf O Hf Hf Hf O O Hf Hf O Hf Hf O O O O Hf O O O O O O O O O O O O Ta Pa O O Pa O O Ta O O O", "tags": "10000010011110101010001000001111110011000001101000111111111011110110100012221221221222211111122111212121121212221121112221122111221221211122122111111111111111", "positions_angstrom": [[3.778, 6.216, 11.923], [4.351, 6.326, 8.72], [2.448, 8.462, 7.871], [2.838, 4.144, 6.031], [7.627, 9.33, 5.173], [5.653, 1.527, 7.621], [5.097, 0.814, 8.932], [7.677, 0.293, 5.868], [6.146, 0.677, 6.301], [8.775, 9.274, 13.529], [6.204, 9.913, 12.913], [3.954, 6.334, 10.311], [3.138, 7.561, 12.574], [7.079, 5.138, 5.974], [7.488, 9.877, 10.606], [1.261, 4.443, 6.281], [1.516, 3.763, 10.238], [0.442, 7.311, 6.222], [4.93, 9.302, 10.564], [1.574, 8.473, 6.488], [0.241, 3.421, 5.48], [9.214, 2.897, 5.796], [8.636, 5.653, 12.214], [8.537, 1.519, 5.137], [8.112, 7.9, 5.804], [5.745, 7.101, 8.562], [7.882, 7.853, 7.424], [10.353, 6.924, 7.673], [9.423, 4.188, 9.902], [10.455, 0.729, 13.962], [0.113, 7.555, 9.16], [9.054, 10.071, 10.277], [6.304, 9.176, 11.451], [0.448, 6.19, 9.981], [7.291, 6.694, 8.414], [4.309, 4.074, 6.71], [9.248, 2.951, 15.096], [7.277, 9.621, 14.1], [3.362, 9.729, 8.219], [4.557, 2.524, 7.022], [8.149, 4.062, 5.412], [8.451, 0.153, 7.286], [8.473, 1.536, 8.154], [9.532, 8.66, 9.618], [4.067, 10.275, 9.568], [7.405, 5.312, 7.565], [1.484, 8.396, 9.155], [3.285, 7.091, 7.786], [7.002, 2.208, 8.224], [9.685, 7.836, 5.369], [2.503, 8.823, 13.413], [8.296, 5.067, 10.709], [8.049, 6.404, 9.786], [3.005, 4.756, 12.145], [6.919, 4.222, 10.916], [10.171, 9.932, 13.059], [3.139, 0.992, 11.881], [9.158, 0.996, 9.504], [0.894, 8.875, 13.187], [4.376, 4.826, 8.144], [1.762, 3.712, 11.822], [5.146, 5.8, 12.73], [2.117, 2.196, 12.268], [0.429, 4.636, 9.418], [0.984, 4.418, 7.901], [2.822, 0.367, 10.421], [3.109, 10.27, 12.962], [9.368, 2.627, 7.394], [1.386, 3.4, 14.949], [7.318, 6.586, 5.239], [1.026, 5.926, 5.643], [5.529, 4.662, 5.784], [2.489, 8.416, 19.12], [4.076, 5.695, 21.006], [6.563, 0.448, 22.765], [4.076, 9.194, 21.008], [3.318, 2.988, 15.714], [6.605, 5.695, 20.808], [1.358, 5.691, 20.829], [5.21, 4.038, 18.972], [6.562, 3.946, 22.762], [3.763, 0.441, 22.826], [5.764, 0.519, 19.076], [9.002, 7.442, 22.828], [1.317, 3.941, 22.785], [6.563, 7.451, 22.758], [9.332, 2.188, 21.014], [7.379, 0.456, 15.046], [5.835, 9.179, 18.404], [4.555, 5.734, 18.0], [10.271, 3.938, 19.246], [1.534, 9.198, 17.401], [4.581, 1.687, 11.663], [6.604, 9.202, 20.804], [2.614, 5.692, 22.409], [3.716, 4.676, 16.586], [1.408, 7.39, 16.158], [7.098, 6.378, 13.313], [10.45, 0.44, 21.308], [9.855, 9.374, 17.839], [7.855, 9.193, 22.393], [3.592, -0.617, 18.555], [1.359, 9.193, 20.828], [5.986, 6.598, 17.014], [2.195, 1.039, 15.514], [2.614, 2.19, 22.408], [8.501, 5.92, 17.866], [10.447, 3.939, 21.311], [4.689, 7.582, 19.171], [7.855, 5.692, 22.395], [2.614, 9.192, 22.409], [9.332, 9.19, 21.012], [0.215, 7.654, 19.096], [10.304, 0.286, 19.237], [6.607, 2.191, 20.806], [9.809, 2.102, 18.576], [9.951, 7.99, 16.351], [4.377, 2.942, 14.107], [7.855, 2.189, 22.394], [3.762, 7.442, 22.825], [5.194, 3.944, 21.289], [5.966, 2.324, 18.192], [10.264, 5.728, 18.479], [1.36, 2.186, 20.826], [4.078, 2.193, 21.01], [7.822, 7.172, 16.493], [3.4, -0.229, 16.614], [2.666, 6.871, 17.783], [5.193, 7.446, 21.287], [5.195, 0.444, 21.288], [5.211, 9.506, 16.59], [1.318, 7.443, 22.786], [9.001, 3.939, 22.826], [6.981, 2.019, 13.023], [10.448, 7.442, 21.311], [8.515, 6.078, 14.898], [2.744, 8.689, 15.049], [1.192, 6.468, 14.386], [1.319, 0.444, 22.786], [9.005, 0.438, 22.827], [6.274, 2.816, 16.22], [9.332, 5.692, 21.016], [3.761, 3.944, 22.824], [6.858, 4.279, 13.98], [7.944, 2.269, 18.154], [7.833, 8.841, 17.817], [6.94, 8.117, 14.721], [0.41, 1.701, 15.558], [5.535, 3.419, 12.398], [4.136, 1.664, 17.052], [10.027, 10.349, 11.527], [10.358, 4.948, 14.455], [0.507, 5.558, 16.651], [9.82, 0.516, 16.696], [7.403, 2.42, 14.811], [0.718, 2.541, 17.262], [6.686, 7.669, 11.857], [0.441, 4.209, 12.585]]}, "run_times": ["melt and quench of 2 cells with the learned potential PET-MAD, 64 runs (158 atoms): 1,996 to 6,061 s each on 4 vCPUs (AMD EPYC, Intel Xeon).", "r²SCAN relaxation, 128 runs (158 atoms): 222 to 3,724 s each on 16 vCPUs (AMD EPYC, Intel Xeon).", "HSE06 single point, 4 runs (158 atoms): 370 to 707 s each on 16 vCPUs (AMD EPYC, Intel Xeon)."]}